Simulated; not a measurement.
{"formula": "YAgZrS4", "space_group": "Imma", "property": "surface energy and band edges", "of": {"face": "(1 1 0)", "terminations": ["Ag, with S at 1.23 Å beneath it as cut", "S, with YZrS2 at 0.14 Å beneath it as cut"]}, "method": {"name": "r²SCAN on a slab", "program": "dft"}, "notes": ["The cut breaks 3.3 Ag–S (2.54 to 2.56 Å), 3.3 Y–S (2.71 Å) and 3.3 Zr–S (2.60 Å) bonds per nm², for the two new faces together.", "The slab's two sides differ, so its energy and stress are their means, and any pair of numbers is in the order of the terminations.", "The slab is bare and stoichiometric. A learned potential (PET-OMat) chose its cut.", "The remaining notes are on the crystal's structure and ground state.", "r²SCAN puts Cu's and Ag's filled d levels too high, so such a compound's gap is typically 0.6 to 1.1 eV too narrow, and can close."], "caution": "Some of these results are doubtful; see the notes after them.", "values": {"mean_surface_energy_J_per_m2": null, "ionisation_energy_eV": null, "electron_affinity_eV": null}, "structure": {"cell": {"a": 7.612, "b": 7.895, "c": 11.025}, "sites": [["Ag", "4e", 0, 0.25, 0.6283], ["Y", "4a", 0, 0, 0], ["Zr", "4c", 0.25, 0.25, 0.25], ["S", "8h", 0, 0.0256, 0.2485], ["S", "8i", 0.243, 0.25, 0.0181]], "relaxed_in": "r²SCAN", "starting_structure": "a calculated one from the Alexandria database", "slab": {"atoms": 42, "thickness_A": 16.4, "surface_cell": {"a": 7.78, "b": 7.78, "gamma": 90.3}}}, "ground_state": {"method": "r²SCAN", "program": "dft", "energy_above_hull_meV_per_atom": 0, "magnetic_order": "none"}, "notes_on_the_results": {"notes": ["As cut, the slab seems to have an electric field inside, from a polar cut or from charge that passes between its sides, and it wasn't relaxed. Another termination of this face needn't have one. Such a field tilts a slab's levels, and makes its energy depend on its thickness. So its figures are unreliable, and none is given as a value."], "on_the_method": {"known_error": "None applies, since it gives no value."}}, "run_times": {"this_property": ["The learned potential PET-OMat, first guess at the structure, which DFT may not use (14 atoms): 9 s on 4 vCPUs (AMD EPYC).", "The learned potential PET-OMat, screening and relaxations of candidate slabs, 3 runs (at most 128 atoms): from 1.7 min (1 face) to 13 min (12 faces) on 16 vCPUs (AMD EPYC), summing to 16 min.", "r²SCAN single point, 18 runs: from 18 s (28 atoms, 56 k-points) to 3.2 min (84 atoms, 28 k-points, cell with vacuum) on 16 vCPUs (AMD EPYC), summing to 16 min.", "r²SCAN single point, 4 runs: from 26 s (14 atoms, 112 k-points) to 55 s (28 atoms, 16 k-points, cell with vacuum) on 4 vCPUs (AMD EPYC), summing to 2.4 min.", "r²SCAN relaxation in a fixed cell, 6 runs (cell with vacuum): from 27 s (28 atoms, 9 k-points, 6 steps) to 2.3 min (84 atoms, 6 k-points, 10 steps) on 16 vCPUs (AMD EPYC), summing to 8.1 min.", "r²SCAN single point with band energies, 3 runs (cell with vacuum): from 48 s (42 atoms, 16 k-points, bands at 16 k-points) to 3.0 min (84 atoms, 8 k-points, bands at 17 k-points) on 16 vCPUs (AMD EPYC), summing to 5.8 min.", "r²SCAN single point with band energies, 2 runs (14 atoms, bands at 1 k-point): 14 s (48 k-points) and 17 s (4×4×4 k-mesh) on 4 vCPUs (AMD EPYC).", "HSE06 single point, 4 runs: from 23 s (14 atoms, 48 k-points) to 6.4 min (56 atoms, 6 k-points, cell with vacuum) on 16 vCPUs (AMD EPYC), summing to 13 min.", "Together these used 16 vCPU-hours.", "These runs were for 5 cuts of its faces together."]}}